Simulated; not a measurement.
{"formula": "Mg5Pd4Cu", "space_group": "P4/mmm", "property": "electric field gradients and quadrupole couplings", "method": {"name": "r²SCAN", "program": "our DFT code", "known_error": "In our tests on 74 crystals, 83 quadrupole couplings of various elements lay typically 10% from the measured ones, and within 25% four times in five, though small ones can be far off."}, "notes": ["The gradients are for atoms at rest. Vzz is the tensor's principal value of largest size. A coupling is the size of eQVzz/h, for the isotope's tabulated quadrupole moment Q (Stone, IAEA, INDC(NDS)-0833, 2021). A site's number counts its element's sites in the structure's order."], "caution": "Some of these results are doubtful; see the notes after them.", "structure": {"cell": {"a": 3.124, "c": 15.994}, "sites": [["Mg", "1a", 0, 0, 0], ["Mg", "2g", 0, 0, 0.2008], ["Mg", "2g", 0, 0, 0.4013], ["Pd", "2h", 0.5, 0.5, 0.0999], ["Pd", "2h", 0.5, 0.5, 0.3009], ["Cu", "1d", 0.5, 0.5, 0.5]], "relaxed_in": "r²SCAN", "starting_structure": "a calculated one from the Alexandria database"}, "values": {"sites": {"Mg1": {"Vzz_1e21_V_per_m2": -0.08, "asymmetry": 0.0, "isotope": "25Mg", "quadrupole_coupling_size_MHz": 0.394, "highest_NQR_line_MHz": 0.118}, "Mg2": {"Vzz_1e21_V_per_m2": -0.17, "asymmetry": 0.0, "isotope": "25Mg", "quadrupole_coupling_size_MHz": 0.835, "highest_NQR_line_MHz": 0.251}, "Mg3": {"Vzz_1e21_V_per_m2": -0.18, "asymmetry": 0.0, "isotope": "25Mg", "quadrupole_coupling_size_MHz": 0.889, "highest_NQR_line_MHz": 0.267}, "Pd1": {"Vzz_1e21_V_per_m2": 0.58, "asymmetry": 0.0, "isotope": "105Pd", "quadrupole_coupling_size_MHz": 9.29, "highest_NQR_line_MHz": 2.79}, "Pd2": {"Vzz_1e21_V_per_m2": 1.26, "asymmetry": 0.0, "isotope": "105Pd", "quadrupole_coupling_size_MHz": 20.1, "highest_NQR_line_MHz": 6.04}, "Cu": {"Vzz_1e21_V_per_m2": 0.03}}}, "ground_state": {"method": "r²SCAN", "program": "our DFT code", "energy_above_hull_meV_per_atom": 13, "magnetic_order": "none"}, "notes_on_the_results": {"notes": ["At Cu, a coarser mesh of k-points changes the gradient by 128%.", "By Löwdin's projections, Cu's d orbitals hold 9.87 electrons, and dxy + dx²−y² − (dxz + dyz)/2 − dz² is 0.00, with z along the axis of Vzz. These counts move charge from anions to cations, so they compare only between sites with like neighbours, and to about 0.03 electron. A positive imbalance makes Vzz more positive, but uneven p orbitals, which aren't counted, often outweigh it.", "The gradient at Pd1 and Pd2 is what is left of large parts that cancel. In our repeats of gradients over 0.3 × 10²¹ V/m² that passed our other checks, our DFT code's and VASP's sizes differed by over a quarter at 3 of 36 sites of Pd and 12 of 55 of Pt.", "At Mg1, Mg2, Mg3, Pd1 and Pd2, a coarser mesh of k-points may change the gradient by up to a quarter, or by 0.04 × 10²¹ V/m² where it is small.", "At Cu the asymmetry comes out as 0.00, with Vzz along c, and 63Cu's coupling and highest NQR line as 0.146 and 0.073 MHz. Only Vzz is given as a value, and it shows only that the gradient is near zero, since in a metal so small a one may be mostly the k-mesh's noise."]}, "run_times": {"this_property": ["Our DFT code, r²SCAN single point with electric field gradients (10 atoms, 2,646 k-points): 20 s on 16 vCPUs (Intel Xeon).", "Our DFT code, r²SCAN single point with electric field gradients (10 atoms, 1,200 k-points): 25 s on 4 vCPUs (AMD EPYC).", "Our DFT code, r²SCAN single point (10 atoms, 576 k-points): 29 s on 4 vCPUs (AMD EPYC).", "Together these used 8.9 vCPU-minutes."]}}